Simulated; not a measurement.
{"formula": "Rb8As2Se", "space_group": "Immm", "property": "refractive index and optical absorption", "method": {"name": "r²SCAN+rVV10 by independent particles, moved to HSE06's gap, without excitons, local fields, phonons or spin–orbit coupling", "program": "dft", "known_error": "In our tests on 54 crystals with direct gaps over 1.2 eV, it missed the refractive index measured below the gap by 3% on average, while Abbe numbers were about a quarter too high, and absorption near the edge was often only half the measured."}, "caution": "The crystal's structure or ground state is in some doubt; see the notes after the results.", "structure": {"cell": {"a": 5.794, "b": 8.285, "c": 17.538}, "sites": [["Rb", "4g", 0, 0.2744, 0], ["Rb", "4i", 0, 0, 0.1836], ["Rb", "8l", 0, 0.2358, 0.3497], ["As", "4j", 0.5, 0, 0.3201], ["Se", "2b", 0, 0.5, 0.5]], "relaxed_in": "r²SCAN+rVV10", "starting_structure": "a calculated one from the Alexandria database"}, "values": {"refractive_index_at_long_wavelengths": 2.36, "electronic_permittivity": 5.58, "refractive_index_at_589_nm": 2.68, "refractive_index_at_589_nm_by_polarisation": {"along a": 2.76, "along b": 2.51, "along c": 2.79}, "birefringence_at_long_wavelengths": 0.08, "birefringence_at_589_nm": 0.281, "abbe_number": null, "onset_of_direct_absorption_at_1_per_μm_eV": 1.14, "onset_above_band_gap_eV": 0.31, "onset_of_direct_absorption_at_10_per_μm_eV": 2.14, "direct_absorption_at_589_nm_per_μm": 8.9, "efficiency_of_an_ideal_solar_cell_0.5_μm_thick_by_direct_absorption_percent": 21.5}, "ground_state": {"method": "r²SCAN+rVV10", "program": "dft", "energy_above_hull_meV_per_atom": 10, "magnetic_order": "none"}, "notes_on_the_results": {"notes": ["Every transition is moved up by 0.28 eV, which makes the least direct gap 1.00 eV, as in HSE06. The band gap in HSE06 is 0.83 eV, and without phonons nothing is absorbed between the two.", "The transition across r²SCAN+rVV10's least direct gap, at Γ, is weak: its Kane energy 2|p|²/m is 0.81 eV, as a mean over polarisations (2.4 along a, 0.00 along b and 0.00 along c). The first transition at that point whose mean Kane energy is 1 eV or more lies 0.37 eV higher.", "Some polarisation reaches 1 per μm at 1.02 eV, and at 1.33 eV all of them do, a spread of 0.31 eV. By axis, it is first reached at 1.02 eV along a, 1.24 eV along b and 1.33 eV along c.", "Up to 8 eV, the mean ε₂, smoothed by 0.1 eV, has a peak of 6.7 at 3.4 eV.", "Light of 589 nm lies above the direct gap, so the index there is the real part of a complex one, which we haven't tested and which can change fast with the wavelength. The mean index doesn't rise from 656 nm to 486, where it is 2.59 and 2.49, so it has no Abbe number.", "Sunlight (AM1.5G) offers 52.8 mA/cm² above the band gap of 0.83 eV, of which a film 500 nm thick on a mirror, with no reflection at its front, absorbs 43.2 by direct transitions. With only the radiative loss of a perfect absorber with that gap, a film's efficiency would be 21.5%.", "The onsets share the error of HSE06's gap. In our tests on 27 semiconductors to which it gave under 1 eV, HSE06 missed the measured gap by 0.2 eV on average.", "The remaining notes are on the crystal's structure and ground state.", "At its size, the gap in r²SCAN+rVV10 is typically 20 to 40% too narrow, by our tests, and can be under half the real one."]}, "run_times": {"this_property": ["HSE06 single point with band energies (11 atoms, 48 k-points, bands at 3 k-points): 39 s on 32 vCPUs (Intel Xeon).", "r²SCAN+rVV10 single point with independent-particle optics (11 atoms, 72 k-points, 130 bands, k·p interpolation between the k-points): 1.7 min on 4 vCPUs (Intel Xeon).", "r²SCAN+rVV10 single point with independent-particle optics (11 atoms, 72 k-points, 1 k-point for the optics, 20 empty bands): 50 s on 4 vCPUs (Intel Xeon).", "Together these used 31 vCPU-minutes."]}}